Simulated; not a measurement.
{"formula": "VCr4Mn5", "space_group": "P4/mmm", "property": "orbital make-up of the electronic states", "method": {"name": "r²SCAN, with Löwdin's projections of the states", "program": "our DFT code", "known_error": "In our tests on 61 crystals, our DFT code and VASP agreed within 0.05 eV on a centre and 1 point on a share nine times in ten, but another choice of orbitals often changes a share by 10 to 60% of itself, and typically moves a centre by 0.1 eV, or by 0.3 for an early metal's d and 0.7 for a metal's p."}, "notes": ["Our DFT code projects the states on free atoms' orbitals, made orthogonal by Löwdin's method, and our own script averages over energy, so counts and shares are approximate.", "A shell's centre is the mean energy of the middle 80% of its filled states, over all its element's atoms, and its marks are the means around their 10% and 90% points. Its count includes its share of the bonds, so a formally empty shell has one too.", "Energies are from the Fermi level, and states are counted down to −12 eV, or −17 for V 3d and Cr 3d. A shell may have gaps between its marks, so its centre is a mean and needn't be a level. Weight in a distant band can pull a mark far out, and the centre too.", "Densities of states are of both spins, and are converged to about 5%, except beside narrow peaks and in dips. Those at the Fermi level are averaged over about 0.1 eV, so beside a steep edge they take in its tail.", "The rest of the states lies in shells that aren't named, such as most elements' outer s, or in no orbital, as between the atoms. Most metals' empty p shells aren't projected on, so their neighbours' counts and shares take in part of that weight.", "The remaining notes are on the crystal's structure and ground state.", "r²SCAN puts the magnetic metals Cr, Fe and Co too low in energy beside many of their compounds, so one that has been made can seem unstable, most of all where that element is among its competing phases.", "r²SCAN can give a metal moments that are too large, or that the real one lacks, and can choose the wrong order.", "r²SCAN's large moments on Cr or Mn made several metals' volumes over 5% too large in our tests."], "values": {"filled_shells": {"V 3d": {"electrons_per_atom": 3.9, "centre_eV": -1.94, "lower_mark_eV": -3.8, "upper_mark_eV": -0.7}, "Cr 3d": {"electrons_per_atom": 5.1, "centre_eV": -2.78, "lower_mark_eV": -4.3, "upper_mark_eV": -1.2}, "Mn 3d": {"electrons_per_atom": 5.6, "centre_eV": -3.43, "lower_mark_eV": -4.6, "upper_mark_eV": -1.8}}, "states_at_the_fermi_level_per_eV_per_atom": 0.54, "mean_states_per_eV_per_atom_in_ranges_from_the_fermi_level": {"−1.5 to 0 eV": 0.53, "−0.3 to 0 eV": 0.44, "0 to 0.3 eV": 0.72, "0 to 1.5 eV": 1.36}, "shares_at_the_fermi_level_percent": {"Cr 3d": 53, "Mn 3d": 20, "V 3d": 5, "the rest": 23}, "states_at_the_fermi_level_per_eV_per_atom_of_its_element": {"V 3d": 0.26, "Cr 3d": 0.71, "Mn 3d": 0.21}}, "structure": {"cell": {"a": 3.043, "c": 15.121}, "sites": [["V", "1a", 0, 0, 0], ["Cr", "2g", 0, 0, 0.1993], ["Cr", "2g", 0, 0, 0.3996], ["Mn", "1d", 0.5, 0.5, 0.5], ["Mn", "2h", 0.5, 0.5, 0.0972], ["Mn", "2h", 0.5, 0.5, 0.2986]], "relaxed_in": "r²SCAN", "starting_structure": "a calculated one from the Alexandria database"}, "ground_state": {"method": "r²SCAN", "program": "our DFT code", "energy_above_hull_meV_per_atom": 7, "magnetic_order": "ferrimagnetic"}, "notes_on_the_results": {"notes": ["Within 1.5 eV of the Fermi level the density of states, per eV and atom and averaged over about 0.1 eV, is highest (1.87) at +0.90 eV. Within 1.5 eV of the Fermi level it is lowest (0.30) at −0.45 eV."]}, "run_times": {"this_property": ["Our DFT code, r²SCAN single point with density of states (10 atoms, 432 k-points, 2,420-point k-mesh for the density of states, spin-polarised): 43 s on 16 vCPUs (AMD EPYC)."]}}